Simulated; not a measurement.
{"formula": "NiSbF", "space_group": "Pmn2_1", "property": "magnetic moments under pressure", "method": {"name": "r²SCAN, from cells of slightly less and more volume with the shape and atoms relaxed, at 0 K", "program": "dft", "known_error": "In our tests of r²SCAN on three strongly magnetic metals, the net moment's fall with pressure was within 12% of the measured one in two of them, but three times too small in YFe₂, and in 29 crystals whose d ln m/d ln V was 1 or more, another meta-GGA found no magnetic order in half, and typically differed by a factor of two in the rest."}, "notes": ["The values leave out spin–orbit coupling.", "The remaining notes are on the crystal's structure and ground state.", "Without a U, r²SCAN can turn an insulating oxide or halide with moments into a metal.", "r²SCAN can give a metal moments that are too large, or that the real one lacks, and can choose the wrong order."], "caution": "The crystal's structure or ground state is in some doubt; see the notes after the results.", "values": {"log_moment_slope_with_log_volume": 1.14, "hydrostatic_bulk_modulus_GPa": 58.1}, "structure": {"cell": {"a": 3.547, "b": 6.05, "c": 4.73}, "sites": [["Ni", "2a", 0, 0.1865, 0], ["Sb", "2a", 0, 0.5724, 0.2392], ["F", "2a", 0, 0.946, 0.7081]], "relaxed_in": "r²SCAN", "starting_structure": "a calculated one from the Open Quantum Materials Database"}, "ground_state": {"method": "r²SCAN", "program": "dft", "energy_above_hull_meV_per_atom": 446, "magnetic_order": "antiferromagnetic"}, "notes_on_the_results": {"notes": ["With 2% less and more volume (steps of 0.02 in ln V), and the shape and atoms relaxed, in the same magnetic order, the pressure changes by +1.20 and −1.13 GPa, which is a bulk modulus of 58.1 GPa. Each 1% of volume changes a by 0.26%, b by 0.22% and c by 0.52%.", "The integral of the spin density's size, which is 0.48 μB per atom, changes by −2.22% when squeezed and by +2.34% when stretched, so d ln m/d ln V is 1.14.", "The remaining notes are on the crystal's structure and ground state.", "The crystal's relaxation moved far from the starting structure."]}, "run_times": {"this_property": ["r²SCAN relaxation in a fixed cell, 8 runs (6 atoms, 840 k-points, spin-polarised): from 47 s (1 step) to 1.8 min (4 steps) on 16 vCPUs (Intel Xeon), summing to 10 min."]}}